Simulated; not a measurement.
{"formula": "InPuVCl6", "space_group": "P-31c", "property": "Bader charges", "method": {"name": "r²SCAN+U (U = 1 eV on Pu and 1 eV on V), with Bader's analysis of the density", "program": "our DFT code", "known_error": "In our tests on over 100 crystals, our DFT code's and VASP's mean charges of an element differed by 0.01 e in the median, and by about 0.3 e at most, in perchlorates, where our DFT code's match a calculation with all the electrons."}, "notes": ["A Bader charge is not an oxidation state: in a salt it's usually smaller, and in an alloy it also counts how the atoms share the space.", "Our own script averages the atoms' charges, and gives any maximum of the density on a bond between two like atoms of a non-metal or metalloid to those atoms.", "The values leave out spin–orbit coupling.", "The remaining notes are on the crystal's structure and ground state.", "In our tests on five chlorides and bromides, the gap in r²SCAN with a U was up to 1.5 eV too narrow.", "r²SCAN+U can choose the wrong magnetic order, or give one to a crystal that really has none."], "caution": "The crystal's structure or ground state is in some doubt; see the notes after the results.", "structure": {"cell": {"a": 6.815, "c": 13.831}, "sites": [["In", "2b", 0, 0, 0], ["Pu", "2c", "1/3", "2/3", 0.25], ["V", "2d", "2/3", "1/3", 0.25], ["Cl", "12i", 0.0254, 0.3767, 0.6438]], "relaxed_in": "r²SCAN+U (U = 1 eV on Pu and 1 eV on V)", "starting_structure": "a calculated one from the Alexandria database"}, "values": {"mean_charges_e": {"In": 0.85, "Pu": 2.06, "V": 1.46, "Cl": -0.73}, "mean_basin_volumes_Å3": {"In": 33.1, "Pu": 20.7, "V": 11.5, "Cl": 33.4}}, "ground_state": {"method": "r²SCAN+U", "program": "our DFT code", "energy_above_hull_meV_per_atom": 39, "magnetic_order": "antiferromagnetic"}, "notes_on_the_results": {"notes": ["The basins leave out 5% of the cell, where the density is under 0.001 electrons per bohr³.", "The remaining notes are on the crystal's structure and ground state.", "The ground state's moments on plutonium are the spins alone, without the orbital moments that spin–orbit coupling brings. The real moments on plutonium, and their order, may be quite different, or they may vanish.", "An order of the f orbitals strains the crystal by up to 0.2% and shifts atoms by up to 0.02 Å, which is averaged out in the structure that is given.", "The ground state's band edges weren't searched for again with spin–orbit coupling, so its gap with that may be too wide."]}, "run_times": {"this_property": ["Our DFT code, r²SCAN+U single point with Bader charges (36 atoms, 32 k-points, spin-polarised): 2.2 min on 16 vCPUs (Intel Xeon)."]}}